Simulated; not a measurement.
{"series": "The ions of Fe(CO)2L (L neutral), in the gas", "what_changes": "the ligand L", "about": "These values are gathered from the members' own records, and the series may have further members that aren't given here. A pair of members is compared in the methods that have both. The methods disagree on it if two put it in opposite orders, each by more than any stated margin, and it's otherwise too close to tell if one is within that margin. Signs are counted likewise. A percentage is null where the mean size is within the margin. Agreement between methods doesn't show that they're right.", "quantities": [{"quantity": "the vertical ionisation energy, in eV", "methods_and_checks": ["Single points in PySCF, in a triple-zeta basis with diffuse functions (quadruple zeta for CCSD(T)), on ωB97X-D3(BJ) structures, with a shared spin–orbit shift and, unless the value is vertical, zero-point energy. A member may never have been made. The check that follows covers only the members that are marked as within it. On 24 measured vertical ionisation energies of transition metals' compounds (d⁰ and d¹⁰ halides and oxides, metallocenes and two carbonyls), ωB97M-V is off by a mean of 0.22 eV (2.3%), which passes the limit of 5% that was set beforehand, as do its trends."], "members": [{"member": "Fe(chd)(CO)2 (L = chd, 1,3-cyclohexadiene)", "note": "The methods disagree on the spin of Fe(chd)(CO)2: the triplet is lower in PBE0-D3(BJ), by up to 0.07 eV. The relaxed Fe(chd)(CO)2 is taken as the singlet in every method. The double hybrid lies 0.69 eV outside the other functionals' range for this value. Either side may be wrong, as where one determinant describes a species badly. Its own record has more doubts.", "ωB97M-V": 7.23, "PBE0-D3(BJ)": 7.24, "r²SCAN-D4": 7.47, "B2GP-PLYP-D3(BJ)": 8.16}, {"member": "Fe(C4H6)(CO)2 (L = C4H6, butadiene)", "note": "The methods disagree on the spin of Fe(C4H6)(CO)2: the singlet is lower in r²SCAN-D4 and B2GP-PLYP-D3(BJ), by up to 0.87 eV. The relaxed Fe(C4H6)(CO)2 is taken as the triplet in every method. In the reference determinant of B2GP-PLYP-D3(BJ), Fe(C4H6)(CO)2⁺ at the neutral's structure is a mixture of spins (⟨S²⟩ is 4.18, against 3.75 for a pure quartet), which makes B2GP-PLYP-D3(BJ) less sure. Its own record has more doubts.", "ωB97M-V": 7.39, "PBE0-D3(BJ)": 7.52, "r²SCAN-D4": 7.84, "B2GP-PLYP-D3(BJ)": 7.73}, {"member": "Fe(dmbd)(CO)2 (L = dmbd, 2,3-dimethylbutadiene)", "note": "The methods disagree on the spin of Fe(dmbd)(CO)2: the singlet is lower in r²SCAN-D4 and B2GP-PLYP-D3(BJ), by up to 0.96 eV. The relaxed Fe(dmbd)(CO)2 is taken as the triplet in every method. In the reference determinant of B2GP-PLYP-D3(BJ), Fe(dmbd)(CO)2⁺ at the neutral's structure is a mixture of spins (⟨S²⟩ is 4.18, against 3.75 for a pure quartet), which makes B2GP-PLYP-D3(BJ) less sure. Its own record has more doubts.", "ωB97M-V": 7.2, "PBE0-D3(BJ)": 7.29, "r²SCAN-D4": 7.58, "B2GP-PLYP-D3(BJ)": 7.5}, {"member": "Fe(CO)3 (L = CO, carbonyl)", "note": "CCSD(T) is unsure, since its triples move it by 0.67 eV for this value. In the reference determinant of CCSD(T), Fe(CO)3 is a mixture of spins (⟨S²⟩ is 2.20, against 2.00 for a pure triplet), which makes CCSD(T) and B2GP-PLYP-D3(BJ) less sure.", "ωB97M-V": 7.28, "PBE0-D3(BJ)": 7.5, "r²SCAN-D4": 8.07, "B2GP-PLYP-D3(BJ)": 7.74, "CCSD(T)": 7.5}, {"member": "Fe(CO)2(NO) (L = NO, nitrosyl)", "note": "In ωB97M-V, Fe(CO)2(NO)⁺ at the neutral's structure is a mixture of spins (⟨S²⟩ is 2.86, against 2.00 for a pure triplet), and no energy is corrected for that. In ωB97M-V, Fe(CO)2(NO) is a mixture of spins (⟨S²⟩ is 1.94, against 0.75 for a pure doublet), and no energy is corrected for that.", "ωB97M-V": 7.64, "PBE0-D3(BJ)": 7.79, "r²SCAN-D4": 8.0, "B2GP-PLYP-D3(BJ)": 7.72, "CCSD(T)": 7.63}], "agreement": {"margin": 0.05, "all methods": {"on_each_member's_sign": {"agree": 5, "disagree": 0}, "on_each_pair's_order": {"agree": 3, "disagree": 6, "too_close_to_tell": 1}}, "PBE0-D3(BJ) against ωB97M-V": {"on_each_member's_sign": {"agree": 5, "disagree": 0}, "on_each_pair's_order": {"agree": 7, "disagree": 0, "too_close_to_tell": 3}, "mean_difference": 0.12, "mean_absolute_difference_as_percent_of_the_mean_size": 1.6, "mean_absolute_difference_in_changes_between_members_as_percent_of_their_mean_size": 46.2}, "r²SCAN-D4 against ωB97M-V": {"on_each_member's_sign": {"agree": 5, "disagree": 0}, "on_each_pair's_order": {"agree": 6, "disagree": 2, "too_close_to_tell": 2}, "mean_difference": 0.444, "mean_absolute_difference_as_percent_of_the_mean_size": 6.0, "mean_absolute_difference_in_changes_between_members_as_percent_of_their_mean_size": 114.4}, "B2GP-PLYP-D3(BJ) against ωB97M-V": {"on_each_member's_sign": {"agree": 5, "disagree": 0}, "on_each_pair's_order": {"agree": 3, "disagree": 2, "too_close_to_tell": 5}, "mean_difference": 0.422, "mean_absolute_difference_as_percent_of_the_mean_size": 5.7, "mean_absolute_difference_in_changes_between_members_as_percent_of_their_mean_size": 178.8}, "CCSD(T) against ωB97M-V": {"on_each_member's_sign": {"agree": 2, "disagree": 0}, "on_each_pair's_order": {"agree": 1, "disagree": 0}, "mean_difference": 0.105, "mean_absolute_difference_as_percent_of_the_mean_size": 1.5, "mean_absolute_difference_in_changes_between_members_as_percent_of_their_mean_size": 63.9}}}, {"quantity": "the adiabatic ionisation energy, in eV", "methods_and_checks": ["Single points in PySCF, in a triple-zeta basis with diffuse functions (quadruple zeta for CCSD(T)), on ωB97X-D3(BJ) structures, with a shared spin–orbit shift and, unless the value is vertical, zero-point energy. A member may never have been made. Each ion has the lowest form that any start reached. Other isomers weren't searched for, and may lie lower. The check that follows covers only the members that are marked as within it. On 23 measured adiabatic ionisation energies of transition metals' compounds (small oxides, carbonyls, Cp compounds and three monofluorides), ωB97M-V is off by a mean of 0.22 eV (2.9%), which passes the limit of 5% that was set beforehand, as do its trends."], "members": [{"member": "Fe(chd)(CO)2 (L = chd, 1,3-cyclohexadiene)", "note": "The methods disagree on the spin of Fe(chd)(CO)2: the triplet is lower in PBE0-D3(BJ), by up to 0.07 eV. The relaxed Fe(chd)(CO)2 is taken as the singlet in every method.", "ωB97M-V": 6.08, "PBE0-D3(BJ)": 6.19, "r²SCAN-D4": 6.55, "B2GP-PLYP-D3(BJ)": 6.94}, {"member": "Fe(C4H6)(CO)2 (L = C4H6, butadiene)", "note": "The methods disagree on the spin of Fe(C4H6)(CO)2: the singlet is lower in r²SCAN-D4 and B2GP-PLYP-D3(BJ), by up to 0.87 eV. The relaxed Fe(C4H6)(CO)2 is taken as the triplet in every method. In the reference determinant of B2GP-PLYP-D3(BJ), Fe(C4H6)(CO)2 is a mixture of spins (⟨S²⟩ is 2.71, against 2.00 for a pure triplet), which makes B2GP-PLYP-D3(BJ) less sure. Its own record has more doubts.", "ωB97M-V": 6.71, "PBE0-D3(BJ)": 6.82, "r²SCAN-D4": 6.97, "B2GP-PLYP-D3(BJ)": 6.39}, {"member": "Fe(dmbd)(CO)2 (L = dmbd, 2,3-dimethylbutadiene)", "note": "The methods disagree on the spin of Fe(dmbd)(CO)2: the singlet is lower in r²SCAN-D4 and B2GP-PLYP-D3(BJ), by up to 0.96 eV. The relaxed Fe(dmbd)(CO)2 is taken as the triplet in every method. In the reference determinant of B2GP-PLYP-D3(BJ), Fe(dmbd)(CO)2 is a mixture of spins (⟨S²⟩ is 2.72, against 2.00 for a pure triplet), which makes B2GP-PLYP-D3(BJ) less sure. Its own record has more doubts.", "ωB97M-V": 6.45, "PBE0-D3(BJ)": 6.53, "r²SCAN-D4": 6.67, "B2GP-PLYP-D3(BJ)": 6.11}, {"member": "Fe(CO)3 (L = CO, carbonyl)", "note": "It's within the check. ωB97M-V is 0.54 eV from CCSD(T) for this value, so the main value is unsure. CCSD(T) is unsure, since its triples move it by 0.91 eV for this value. Its own record has more doubts.", "ωB97M-V": 6.62, "PBE0-D3(BJ)": 7.05, "r²SCAN-D4": 7.84, "B2GP-PLYP-D3(BJ)": 7.31, "CCSD(T)": 7.16}, {"member": "Fe(CO)2(NO) (L = NO, nitrosyl)", "note": "In ωB97M-V, Fe(CO)2(NO) is a mixture of spins (⟨S²⟩ is 1.94, against 0.75 for a pure doublet), and no energy is corrected for that. In ωB97M-V, Fe(CO)2(NO)⁺ is a mixture of spins (⟨S²⟩ is 2.94, against 2.00 for a pure triplet), and no energy is corrected for that.", "ωB97M-V": 7.09, "PBE0-D3(BJ)": 7.28, "r²SCAN-D4": 7.69, "B2GP-PLYP-D3(BJ)": 7.19, "CCSD(T)": 7.2}], "agreement": {"margin": 0.05, "all methods": {"on_each_member's_sign": {"agree": 5, "disagree": 0}, "on_each_pair's_order": {"agree": 6, "disagree": 4}}, "PBE0-D3(BJ) against ωB97M-V": {"on_each_member's_sign": {"agree": 5, "disagree": 0}, "on_each_pair's_order": {"agree": 9, "disagree": 1}, "mean_difference": 0.184, "mean_absolute_difference_as_percent_of_the_mean_size": 2.8, "mean_absolute_difference_in_changes_between_members_as_percent_of_their_mean_size": 34.2}, "r²SCAN-D4 against ωB97M-V": {"on_each_member's_sign": {"agree": 5, "disagree": 0}, "on_each_pair's_order": {"agree": 8, "disagree": 2}, "mean_difference": 0.554, "mean_absolute_difference_as_percent_of_the_mean_size": 8.4, "mean_absolute_difference_in_changes_between_members_as_percent_of_their_mean_size": 102.6}, "B2GP-PLYP-D3(BJ) against ωB97M-V": {"on_each_member's_sign": {"agree": 5, "disagree": 0}, "on_each_pair's_order": {"agree": 6, "disagree": 4}, "mean_difference": 0.198, "mean_absolute_difference_as_percent_of_the_mean_size": 7.0, "mean_absolute_difference_in_changes_between_members_as_percent_of_their_mean_size": 149.6}, "CCSD(T) against ωB97M-V": {"on_each_member's_sign": {"agree": 2, "disagree": 0}, "on_each_pair's_order": {"agree": 0, "disagree": 0, "too_close_to_tell": 1}, "mean_difference": 0.325, "mean_absolute_difference_as_percent_of_the_mean_size": 4.7, "mean_absolute_difference_in_changes_between_members_as_percent_of_their_mean_size": 91.5}}}, {"quantity": "the adiabatic electron affinity, in eV", "methods_and_checks": ["Single points in PySCF, in a triple-zeta basis with diffuse functions (quadruple zeta for CCSD(T)), on ωB97X-D3(BJ) structures, with a shared spin–orbit shift and, unless the value is vertical, zero-point energy. A member may never have been made. Each ion has the lowest form that any start reached. Other isomers weren't searched for, and may lie lower. The check that follows covers only the members that are marked as within it. On 36 measured adiabatic electron affinities of transition metals' compounds (mostly oxides and carbonyls, with only two halides), ωB97M-V is off by a mean of 0.20 eV (9.8%), which passes the limit of 12% that was set beforehand, as do its trends."], "members": [{"member": "Fe(chd)(CO)2 (L = chd, 1,3-cyclohexadiene)", "note": "The methods disagree on the spin of Fe(chd)(CO)2: the triplet is lower in PBE0-D3(BJ), by up to 0.07 eV. The relaxed Fe(chd)(CO)2 is taken as the singlet in every method. The double hybrid lies 0.65 eV outside the other functionals' range for this value. Either side may be wrong, as where one determinant describes a species badly. Its own record has more doubts.", "ωB97M-V": 1.52, "PBE0-D3(BJ)": 1.74, "r²SCAN-D4": 1.81, "B2GP-PLYP-D3(BJ)": 0.86}, {"member": "Fe(C4H6)(CO)2 (L = C4H6, butadiene)", "note": "The methods disagree on the spin of Fe(C4H6)(CO)2: the singlet is lower in r²SCAN-D4 and B2GP-PLYP-D3(BJ), by up to 0.87 eV. The relaxed Fe(C4H6)(CO)2 is taken as the triplet in every method. In the reference determinant of B2GP-PLYP-D3(BJ), Fe(C4H6)(CO)2 is a mixture of spins (⟨S²⟩ is 2.71, against 2.00 for a pure triplet), which makes B2GP-PLYP-D3(BJ) less sure. Its own record has more doubts.", "ωB97M-V": 1.46, "PBE0-D3(BJ)": 1.63, "r²SCAN-D4": 1.98, "B2GP-PLYP-D3(BJ)": 1.94}, {"member": "Fe(dmbd)(CO)2 (L = dmbd, 2,3-dimethylbutadiene)", "note": "The methods disagree on the spin of Fe(dmbd)(CO)2: the singlet is lower in r²SCAN-D4 and B2GP-PLYP-D3(BJ), by up to 0.96 eV. The relaxed Fe(dmbd)(CO)2 is taken as the triplet in every method. In the reference determinant of B2GP-PLYP-D3(BJ), Fe(dmbd)(CO)2 is a mixture of spins (⟨S²⟩ is 2.72, against 2.00 for a pure triplet), which makes B2GP-PLYP-D3(BJ) less sure. Its own record has more doubts.", "ωB97M-V": 1.43, "PBE0-D3(BJ)": 1.59, "r²SCAN-D4": 1.92, "B2GP-PLYP-D3(BJ)": 1.96}, {"member": "Fe(CO)3 (L = CO, carbonyl)", "note": "The methods disagree on the spin of Fe(CO)3⁻: the quartet is lower in B2GP-PLYP-D3(BJ), by up to 0.21 eV. The relaxed Fe(CO)3⁻ is taken as the doublet in every method. ωB97M-V is 0.39 eV from CCSD(T) for this value, so the main value is unsure. Its own record has more doubts.", "ωB97M-V": 1.36, "PBE0-D3(BJ)": 1.58, "r²SCAN-D4": 1.91, "B2GP-PLYP-D3(BJ)": 1.48, "CCSD(T)": 1.75}, {"member": "Fe(CO)2(NO) (L = NO, nitrosyl)", "note": "The methods disagree on the spin of Fe(CO)2(NO)⁻: the triplet is lower in r²SCAN-D4, by up to 0.06 eV. The relaxed Fe(CO)2(NO)⁻ is taken as the singlet in every method. In ωB97M-V, Fe(CO)2(NO) is a mixture of spins (⟨S²⟩ is 1.94, against 0.75 for a pure doublet), and no energy is corrected for that. Its own record has more doubts.", "ωB97M-V": 1.66, "PBE0-D3(BJ)": 1.83, "r²SCAN-D4": 2.02, "B2GP-PLYP-D3(BJ)": 1.9, "CCSD(T)": 1.84}], "agreement": {"margin": 0.05, "all methods": {"on_each_member's_sign": {"agree": 5, "disagree": 0}, "on_each_pair's_order": {"agree": 2, "disagree": 4, "too_close_to_tell": 4}}, "PBE0-D3(BJ) against ωB97M-V": {"on_each_member's_sign": {"agree": 5, "disagree": 0}, "on_each_pair's_order": {"agree": 7, "disagree": 0, "too_close_to_tell": 3}, "mean_difference": 0.188, "mean_absolute_difference_as_percent_of_the_mean_size": 12.7, "mean_absolute_difference_in_changes_between_members_as_percent_of_their_mean_size": 24.6}, "r²SCAN-D4 against ωB97M-V": {"on_each_member's_sign": {"agree": 5, "disagree": 0}, "on_each_pair's_order": {"agree": 4, "disagree": 3, "too_close_to_tell": 3}, "mean_difference": 0.442, "mean_absolute_difference_as_percent_of_the_mean_size": 29.7, "mean_absolute_difference_in_changes_between_members_as_percent_of_their_mean_size": 98.6}, "B2GP-PLYP-D3(BJ) against ωB97M-V": {"on_each_member's_sign": {"agree": 5, "disagree": 0}, "on_each_pair's_order": {"agree": 4, "disagree": 4, "too_close_to_tell": 2}, "mean_difference": 0.142, "mean_absolute_difference_as_percent_of_the_mean_size": 27.3, "mean_absolute_difference_in_changes_between_members_as_percent_of_their_mean_size": 397.1}, "CCSD(T) against ωB97M-V": {"on_each_member's_sign": {"agree": 2, "disagree": 0}, "on_each_pair's_order": {"agree": 1, "disagree": 0}, "mean_difference": 0.285, "mean_absolute_difference_as_percent_of_the_mean_size": 18.9, "mean_absolute_difference_in_changes_between_members_as_percent_of_their_mean_size": 70.0}}}, {"quantity": "the peak of the total cross section for ionisation by electrons, in Å²", "methods_and_checks": ["The binary-encounter-Bethe (BEB) model, on PySCF's Hartree–Fock orbitals with its threshold moved to DFT's ionisation energy, or on G₀W₀'s levels from ωB97X-D3(BJ). Both have core potentials beyond Ne. On 1 measured peak cross section of a transition metal's compound, BEB on Hartree–Fock's levels is off by 0.30 Å² (2.0%), but that is too few to judge."], "members": [{"member": "Fe(chd)(CO)2 (L = chd, 1,3-cyclohexadiene)", "note": "The methods disagree on the spin of Fe(chd)(CO)2: the triplet is lower in PBE0-D3(BJ), by up to 0.07 eV. The relaxed Fe(chd)(CO)2 is taken as the singlet in every method.", "BEB on Hartree–Fock's levels": 22.3, "BEB on G₀W₀'s levels": 25.7}, {"member": "Fe(C4H6)(CO)2 (L = C4H6, butadiene)", "note": "The methods disagree on the spin of Fe(C4H6)(CO)2: the singlet is lower in r²SCAN-D4 and B2GP-PLYP-D3(BJ), by up to 0.87 eV. The relaxed Fe(C4H6)(CO)2 is taken as the triplet in every method. In the reference determinant of B2GP-PLYP-D3(BJ), Fe(C4H6)(CO)2 is a mixture of spins (⟨S²⟩ is 2.71, against 2.00 for a pure triplet), which makes B2GP-PLYP-D3(BJ) less sure.", "BEB on Hartree–Fock's levels": 16.7, "BEB on G₀W₀'s levels": 20.7}, {"member": "Fe(dmbd)(CO)2 (L = dmbd, 2,3-dimethylbutadiene)", "note": "The methods disagree on the spin of Fe(dmbd)(CO)2: the singlet is lower in r²SCAN-D4 and B2GP-PLYP-D3(BJ), by up to 0.96 eV. The relaxed Fe(dmbd)(CO)2 is taken as the triplet in every method. In the reference determinant of B2GP-PLYP-D3(BJ), Fe(dmbd)(CO)2 is a mixture of spins (⟨S²⟩ is 2.72, against 2.00 for a pure triplet), which makes B2GP-PLYP-D3(BJ) less sure.", "BEB on Hartree–Fock's levels": 21.9, "BEB on G₀W₀'s levels": 26.5}, {"member": "Fe(CO)3 (L = CO, carbonyl)", "note": "In the reference determinant of CCSD(T), Fe(CO)3 is a mixture of spins (⟨S²⟩ is 2.20, against 2.00 for a pure triplet), which makes CCSD(T) and B2GP-PLYP-D3(BJ) less sure.", "BEB on Hartree–Fock's levels": 11.1, "BEB on G₀W₀'s levels": 13.7}, {"member": "Fe(CO)2(NO) (L = NO, nitrosyl)", "note": "In ωB97M-V, Fe(CO)2(NO) is a mixture of spins (⟨S²⟩ is 1.94, against 0.75 for a pure doublet), and no energy is corrected for that.", "BEB on Hartree–Fock's levels": 10.4, "BEB on G₀W₀'s levels": 13.4}], "agreement": {"BEB on G₀W₀'s levels against BEB on Hartree–Fock's levels": {"on_each_member's_sign": {"agree": 5, "disagree": 0}, "on_each_pair's_order": {"agree": 9, "disagree": 1}, "mean_difference": 3.52, "mean_absolute_difference_as_percent_of_the_mean_size": 21.4, "mean_absolute_difference_in_changes_between_members_as_percent_of_their_mean_size": 14.5}}}, {"quantity": "the mean static electronic polarisability, in Å³", "methods_and_checks": ["ωB97M-V without its VV10 term, in PySCF, with all electrons in x2c-TZVPPall and diffuse functions. The polarisability is the electronic part alone, from the dipole in small static fields. The check that follows covers only the members that are marked as within it. On 16 measured polarisabilities (of hydrides, halides, three metallocenes and OsO4), ωB97M-V is off by a mean of 0.31 Å³ (3.6%), which passes the limit of 6% that was set beforehand, as do its trends."], "members": [{"member": "Fe(chd)(CO)2 (L = chd, 1,3-cyclohexadiene)", "note": "The methods disagree on the spin of Fe(chd)(CO)2: the triplet is lower in PBE0-D3(BJ), by up to 0.07 eV. The relaxed Fe(chd)(CO)2 is taken as the singlet in every method.", "ωB97M-V": 18.3}, {"member": "Fe(C4H6)(CO)2 (L = C4H6, butadiene)", "note": "The methods disagree on the spin of Fe(C4H6)(CO)2: the singlet is lower in r²SCAN-D4 and B2GP-PLYP-D3(BJ), by up to 0.87 eV. The relaxed Fe(C4H6)(CO)2 is taken as the triplet in every method. In the reference determinant of B2GP-PLYP-D3(BJ), Fe(C4H6)(CO)2 is a mixture of spins (⟨S²⟩ is 2.71, against 2.00 for a pure triplet), which makes B2GP-PLYP-D3(BJ) less sure.", "ωB97M-V": 16.6}, {"member": "Fe(dmbd)(CO)2 (L = dmbd, 2,3-dimethylbutadiene)", "note": "The methods disagree on the spin of Fe(dmbd)(CO)2: the singlet is lower in r²SCAN-D4 and B2GP-PLYP-D3(BJ), by up to 0.96 eV. The relaxed Fe(dmbd)(CO)2 is taken as the triplet in every method. In the reference determinant of B2GP-PLYP-D3(BJ), Fe(dmbd)(CO)2 is a mixture of spins (⟨S²⟩ is 2.72, against 2.00 for a pure triplet), which makes B2GP-PLYP-D3(BJ) less sure.", "ωB97M-V": 20.2}, {"member": "Fe(CO)3 (L = CO, carbonyl)", "note": "In the reference determinant of CCSD(T), Fe(CO)3 is a mixture of spins (⟨S²⟩ is 2.20, against 2.00 for a pure triplet), which makes CCSD(T) and B2GP-PLYP-D3(BJ) less sure.", "ωB97M-V": 12.6}, {"member": "Fe(CO)2(NO) (L = NO, nitrosyl)", "note": "In ωB97M-V, Fe(CO)2(NO) is a mixture of spins (⟨S²⟩ is 1.94, against 0.75 for a pure doublet), and no energy is corrected for that.", "ωB97M-V": 12.5}]}]}